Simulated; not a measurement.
{"formula": "Na3UNp2N6", "space_group": "C2/m", "property": "magnetic ordering temperature, exchange couplings and magnons", "method": {"name": "r²SCAN fit to collinear orders' energies, with a classical Monte Carlo", "program": "The DFT code and UppASD 6.0.2", "known_error": "Our tests had too few crystals with such spins to give its error."}, "notes": ["These values belong to the calculated collinear order, which may well not be the real one, and another order would have others.", "The Curie–Weiss temperature is much rougher than an ordering temperature, and can have the wrong sign where couplings compete.", "With the same couplings, quantum spins S would have mean-field and Curie–Weiss temperatures (S + 1)/S times as large as these classical ones.", "The remaining notes are on the crystal's structure and ground state.", "A partly filled 5f shell has several states in r²SCAN, and a calculation can end in one that is up to 0.1 eV per atom above the lowest, with another gap and another ranking of the magnetic orders. In our tests, r²SCAN's volumes for metals with moments on uranium, plutonium or americium ran from 6% too small to 15% too large. In our tests against measurement, r²SCAN bound U₂N₃ too strongly, by 0.12 to 0.15 eV per atom, though it had UN's formation energy right.", "The ground state's moments on neptunium are the spins alone, without the orbital moments that spin–orbit coupling brings. The real moments on neptunium, and their order, may be quite different, and in many such metals they vanish.", "r²SCAN puts the filled 5f levels of neptunium too high and the empty ones too low, so the real gap may be much wider than r²SCAN's.", "r²SCAN can choose the wrong magnetic order, or give one to a crystal that really has none."], "caution": "Some of these results are doubtful; see the notes after them.", "structure": {"cell": {"a": 6.124, "b": 10.427, "c": 5.998, "beta": 110.93}, "sites": [["Na", "2a", 0, 0, 0], ["Na", "4g", 0, 0.3347, 0], ["U", "2d", 0, 0.5, 0.5], ["Np", "4h", 0, 0.167, 0.5], ["N", "4i", 0.2351, 0, 0.6812], ["N", "8j", 0.2201, 0.3385, 0.6847]], "relaxed_in": "r²SCAN", "starting_structure": "a calculated one from the Alexandria database"}, "values": {"curie_temperature_K": null}, "ground_state": {"method": "r²SCAN", "program": "dft", "energy_above_hull_meV_per_atom": 2, "magnetic_order": "ferromagnetic", "kind_of_order_is_decided_in_this_method": false}, "notes_on_the_results": {"notes": ["Because of the f moments of Np, none of the figures below is given as a value.", "The couplings are from the energies of collinear orders, with the relaxed crystal held. 19 runs were made, in cells of up to 24 atoms, of which 2 are left out, for moments that changed their sizes or directions. The k-meshes have 108 to 252 points.", "They are fitted to E = −Σ J e·e over pairs of unit vectors, so a positive J favours parallel spins. There are 9 couplings, out to 6.9 Å, which take in those of longer bonds. Of the couplings, 4 are too small to tell from none, and taken as none. The fit misses the energies by 0.70 meV per spin, where those energies span 130 meV per spin. The spins are Np 2.5 μB, by the orders' net moments. In this method it is a metal, whose couplings can reach much further than these cells show, so the fit is rougher than an insulator's. Spin–orbit coupling is left out, and the functional describes the f moments of Np badly, so what follows may be far from the truth.", "The chief couplings in meV, each with the first atom's number of such neighbours: Np–Np +66.5 (1 at 3.48 Å), +15.1 (2 at 3.52 Å), +0.7 (4 at 6.05 Å), −18.0 (2 at 6.12 Å), +29.0 (1 at 6.95 Å).", "All of one atom's couplings add up to: Np +92.7 meV.", "Cooled in UppASD, the model ends in a spiral or canted state, 21 meV per spin below this order. That gain is 31.4% of the cooled state's energy. In that state the Np–Np pairs at 3.52 Å that are parallel in this order have a mean cosine of +0.17, and the Np–Np pairs at 6.12 Å that are parallel in this order have a mean cosine of −0.94.", "In a classical Monte Carlo (UppASD) the cooled state orders at 194 K, against 512 K in mean field. That state isn't the collinear order that was calculated. In one direction its order has next to no stiffness, since its layers or chains are hardly coupled or since couplings cancel, and a lone layer or chain of such spins never quite orders. So the Monte Carlo's figure is only an estimate: the temperature at which the order spreads across the finite sample that was simulated, or across one of its layers. Whether and where the real crystal orders would depend on its anisotropy and on quantum fluctuations, which are left out. The Curie–Weiss temperature is +359 K.", "The remaining notes are on the crystal's structure and ground state.", "The magnetic order is undecided, since the lowest states are too close to rank with confidence."]}, "run_times": {"this_property": ["r²SCAN single point, 19 runs (spin-polarised): from 48 s (12 atoms, 252 k-points) to 23 min (24 atoms, 108 k-points) on 16 vCPUs, summing to 2.2 h.", "UppASD, classical Heisenberg Monte Carlo temperature scan with the model's ground state (2 spins and 10 couplings per cell, supercells of some thousands of spins): 83 s on 16 vCPUs (AMD EPYC).", "Together these used 36 vCPU-hours."]}}